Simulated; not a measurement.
{"formula": "Ag6Au5Ga", "space_group": "Immm", "property": "orbital make-up of the electronic states", "method": {"name": "r²SCAN, with Löwdin's projections of the states", "program": "our DFT code", "known_error": "In our tests on 61 crystals, our DFT code and VASP agreed within 0.05 eV on a centre and 1 point on a share nine times in ten, but another choice of orbitals often changes a share by 10 to 60% of itself, and typically moves a centre by 0.1 eV, or by 0.3 for an early metal's d and 0.7 for a metal's p."}, "notes": ["Our DFT code projects the states on free atoms' orbitals, made orthogonal by Löwdin's method, and our own script averages over energy, so counts and shares are approximate.", "A shell's centre is the mean energy of the middle 80% of its filled states, over all its element's atoms, and its marks are the means around their 10% and 90% points. Its count includes its share of the bonds, so a formally empty shell has one too.", "Energies are from the Fermi level, and states are counted down to −12 eV, or −17 for Ga 4s and Ga 4p. A shell may have gaps between its marks, so its centre is a mean and needn't be a level. Weight in a distant band can pull a mark far out, and the centre too.", "Densities of states are of both spins, and are converged to about 5%, except beside narrow peaks and in dips. Those at the Fermi level are averaged over about 0.1 eV, so beside a steep edge they take in its tail.", "These states are calculated without spin–orbit coupling, which would split Au 5d."], "caution": "Some of these results are doubtful; see the notes after them.", "structure": {"cell": {"a": 4.012, "b": 8.493, "c": 12.157}, "sites": [["Ag", "4g", 0, 0.2453, 0], ["Ag", "8l", 0, 0.2514, 0.333], ["Au", "2b", 0, 0.5, 0.5], ["Au", "4i", 0, 0, 0.1703], ["Au", "4j", 0.5, 0, 0.3433], ["Ga", "2c", 0.5, 0.5, 0]], "relaxed_in": "r²SCAN", "starting_structure": "a calculated one from the Alexandria database"}, "values": {"filled_shells": {"Ag 4d": {"electrons_per_atom": 9.9, "centre_eV": -4.78, "lower_mark_eV": -6.3, "upper_mark_eV": -3.1}, "Au 5d": {"electrons_per_atom": 9.8, "centre_eV": -4.44, "lower_mark_eV": -6.3, "upper_mark_eV": -2.8}, "Ga 4s": {"electrons_per_atom": 1.5, "centre_eV": -6.41, "lower_mark_eV": -9.1, "upper_mark_eV": -1.0}, "Ga 4p": {"electrons_per_atom": 2.5, "centre_eV": -3.77, "lower_mark_eV": -6.9, "upper_mark_eV": -0.5}}, "states_at_the_fermi_level_per_eV_per_atom": 0.27, "mean_states_per_eV_per_atom_in_ranges_from_the_fermi_level": {"−1.5 to 0 eV": 0.27, "−0.3 to 0 eV": 0.27, "0 to 0.3 eV": 0.27, "0 to 1.5 eV": 0.26}, "shares_at_the_fermi_level_percent": {"Ga 4p": 15, "Au 5d": 12, "Ag 4d": 9, "Ga 4s": 4, "the rest": 59}, "states_at_the_fermi_level_per_eV_per_atom_of_its_element": {"Ag 4d": 0.048, "Au 5d": 0.081, "Ga 4s": 0.15, "Ga 4p": 0.5}}, "ground_state": {"method": "r²SCAN", "program": "our DFT code", "energy_above_hull_meV_per_atom": 25, "magnetic_order": "none"}, "notes_on_the_results": {"notes": ["Within 1.5 eV of the Fermi level the density of states, per eV and atom and averaged over about 0.1 eV, is highest (0.29) at +1.45 eV. Within 1.5 eV of the Fermi level it is lowest (0.25) at +1.00 eV.", "The rest of the states lies in shells that aren't named, such as most elements' outer s, or in no orbital, as between the atoms. At the Fermi level it is so large that the named shells are a poor description. Most metals' empty p shells aren't projected on, so their neighbours' counts and shares take in part of that weight."]}, "run_times": {"this_property": ["Our DFT code, r²SCAN single point with density of states (12 atoms, 10×10×10 k-mesh, 18×18×18 k-mesh for the density of states): 97 s on 16 vCPUs (AMD EPYC)."]}}